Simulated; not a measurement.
{"formula": "Sr2GdRuO6", "space_group": "P2_1/c", "property": "electric field gradients and quadrupole couplings", "method": {"name": "r²SCAN", "program": "dft", "known_error": "In our tests on 74 crystals, none a known magnet or with a U, 83 quadrupole couplings lay typically 10% from the measured ones, but small ones can be far off, and in four salts with nearly degenerate d orbitals Fe's Mössbauer splittings were mostly 1.6 to 3 times too large."}, "notes": ["The gradients are for atoms at rest. Vzz is the tensor's principal value of largest size. A coupling is the size of eQVzz/h, for the isotope's tabulated quadrupole moment Q (Stone, IAEA, INDC(NDS)-0833, 2021). A site's number counts its element's sites in the structure's order.", "Spin–orbit coupling is left out, which can move the gradients at and beside Gd. In our tests it moved some heavy elements' by next to nothing, and Bi's in Bi₂Se₃ by over half.", "The gradient at Gd is less sure than the known error says: in our tests on three metals, Gd's was 0.4 to 1.6 times the measured one.", "The remaining notes are on the crystal's structure and ground state.", "r²SCAN can choose the wrong magnetic order, or give one to a crystal that really has none."], "caution": "The crystal's structure or ground state is in some doubt; see the notes after the results.", "values": {"sites": {"Sr": {"Vzz_1e21_V_per_m2": -4.45, "asymmetry": 0.43, "isotope": "87Sr", "quadrupole_coupling_size_MHz": 32.8, "highest_NQR_line_MHz": 5.38}, "Gd": {"Vzz_1e21_V_per_m2": 2.17, "asymmetry": 0.5, "isotope": "155Gd", "quadrupole_coupling_size_MHz": 66.6, "highest_NQR_line_MHz": 34.7}, "Ru": {"Vzz_1e21_V_per_m2": 0.75, "asymmetry": 0.65, "isotope": "101Ru", "quadrupole_coupling_size_MHz": 8.38, "highest_NQR_line_MHz": 2.35}, "O1": {"Vzz_1e21_V_per_m2": 5.58, "asymmetry": 0.19, "Vzz_axis": "towards a neighbouring Ru", "isotope": "17O", "quadrupole_coupling_size_MHz": 3.45, "highest_NQR_line_MHz": 1.03}, "O2": {"Vzz_1e21_V_per_m2": 5.47, "asymmetry": 0.3, "Vzz_axis": "towards a neighbouring Ru", "isotope": "17O", "quadrupole_coupling_size_MHz": 3.39, "highest_NQR_line_MHz": 0.999}, "O3": {"Vzz_1e21_V_per_m2": 5.67, "asymmetry": 0.34, "Vzz_axis": "towards a neighbouring Ru", "isotope": "17O", "quadrupole_coupling_size_MHz": 3.51, "highest_NQR_line_MHz": 1.03}}}, "structure": {"cell": {"a": 5.792, "b": 5.852, "c": 10.013, "beta": 124.9}, "sites": [["Sr", "4e", 0.2596, 0.0374, 0.7507], ["Gd", "2a", 0, 0, 0], ["Ru", "2d", 0.5, 0, 0.5], ["O", "4e", 0.1922, 0.0203, 0.2689], ["O", "4e", 0.2713, 0.6959, 0.0397], ["O", "4e", 0.3498, 0.23, 0.0422]], "relaxed_in": "r²SCAN", "starting_structure": "a calculated one from the Materials Project"}, "ground_state": {"method": "r²SCAN", "program": "dft", "energy_above_hull_meV_per_atom": 0, "magnetic_order": "antiferromagnetic"}, "notes_on_the_results": {"notes": ["By Löwdin's projections, O1's p orbital along the axis of Vzz holds 1.55 electrons, and the two across it 1.70 each on average; O2's p orbital along the axis of Vzz holds 1.55 electrons, and the two across it 1.70 each on average; O3's p orbital along the axis of Vzz holds 1.55 electrons, and the two across it 1.70 each on average. These counts move charge from anions to cations, so they compare only between sites with like neighbours, and to about 0.03 electron. In our tests an imbalance of under 0.2 electron followed the gradient poorly.", "The gradients are those of the magnetic state, whose order, uneven filling of the orbitals or slight distortion can give a site a gradient or an asymmetry that the structure's symmetry forbids. Where it makes a site's atoms differ, the largest is given. Vzz runs from +0.53 to +0.75 at Ru. An NQR line leaves out the hyperfine field of that order, which would split it.", "The remaining notes are on the crystal's structure and ground state.", "In rougher runs, whose k-points may differ, another magnetic order has nearly the lowest one's energy, and a gap in r²SCAN that is about 0.4 eV wider.", "Without a U, the gap in r²SCAN of a compound with moments on an open d shell can be several times too narrow.", "The ground state leaves out spin–orbit coupling, which is strong on Ru, and can change or remove the moments, and with them the order and any gap."]}, "run_times": {"this_property": ["r²SCAN single point with electric field gradients (40 atoms, 80 k-points, spin-polarised): 1.9 min on 16 vCPUs (AMD EPYC).", "r²SCAN single point (40 atoms, 80 k-points, spin-polarised): 2.1 min on 16 vCPUs (AMD EPYC).", "Together these used 65 vCPU-minutes."]}}